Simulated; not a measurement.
{"formula": "BaPd2InSn", "space_group": "P4/nmm", "property": "Mössbauer parameters", "of": {"nucleus": "119Sn"}, "method": {"name": "r²SCAN", "program": "dft", "known_error": "In our tests its isomer shifts missed 27 measured ones by 0.12 mm/s on average, and its splittings were typically a quarter off, and too large for tin(II)."}, "notes": ["The parameters are for atoms at rest. Velocities are for the γ ray of 23.87 keV. The splitting has the sign of eQVzz, for the excited level's tabulated quadrupole moment Q of −132 mb (Stone, IAEA, INDC(NDS)-0833, 2021).", "The isomer shift is against CaSnO₃ or SnO₂, from the density at the nucleus by a straight line that is fitted to the measured shifts of 27 sites. How well it ranks similar crystals hasn't been tested.", "Spin–orbit coupling is left out, which can move the gradients at and beside In and Sn. In our tests it moved some heavy elements' by next to nothing, and Bi's in Bi₂Se₃ by over half."], "caution": "The crystal's structure or ground state is in some doubt; see the notes after the results.", "values": {"sites": {"Sn": {"isomer_shift_mm_per_s": 2.02, "quadrupole_splitting_mm_per_s": 0.92, "Vzz_1e21_V_per_m2": -11.2, "asymmetry": 0, "Vzz_axis": "along c"}}}, "structure": {"origin_choice": 2, "cell": {"a": 4.818, "c": 10.622}, "sites": [["Ba", "2c", 0.25, 0.25, 0.241], ["Pd", "2a", 0.75, 0.25, 0], ["Pd", "2c", 0.25, 0.25, 0.6236], ["In", "2c", 0.25, 0.25, 0.8826], ["Sn", "2b", 0.75, 0.25, 0.5]], "relaxed_in": "r²SCAN", "starting_structure": "a calculated one from the Open Quantum Materials Database"}, "ground_state": {"method": "r²SCAN", "program": "dft", "energy_above_hull_meV_per_atom": 31, "magnetic_order": "none"}, "notes_on_the_results": {"notes": ["By Löwdin's projections, Sn's valence shell holds 1.43 s and 2.62 p electrons, of which the p orbital along the axis of Vzz holds 0.97 electrons, and the two across it 0.83 each on average. These counts move charge from anions to cations, so they compare only between sites with like neighbours, and to about 0.03 electron. In our tests an imbalance of under 0.2 electron followed the gradient poorly. In a few test crystals an s electron was worth about +3.6 mm/s of shift, and a p electron −0.4.", "The remaining notes are on the crystal's structure and ground state.", "Another structure of this formula, one from OQMD in space group P4/nmm too but with its atoms arranged differently, lies 23 meV per atom below the crystal."]}, "run_times": {"this_property": ["r²SCAN single point with electric field gradients, 2 runs (10 atoms): 16 s (768 k-points) and 17 s (1,620 k-points) on 16 vCPUs (AMD EPYC).", "r²SCAN single point (10 atoms, 384 k-points): 31 s on 4 vCPUs (AMD EPYC).", "Together these used 11 vCPU-minutes."]}}